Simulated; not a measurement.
{"formula": "NbMn4Rh", "space_group": "F-43m", "property": "plasma frequency and Fermi velocity", "method": {"name": "r²SCAN", "program": "The DFT code and BoltzTraP2 26.3.1", "known_error": "In our tests on 28 metals, its plasma frequencies missed the measured ones by 13% in the median and were mostly too high, most of all in the magnets Fe and FeSn, at 1.7 and 2.6 times the measured."}, "notes": ["BoltzTraP2 interpolated the bands from 308 irreducible k-points. The sums over the Fermi surface are at 300 K, without spin–orbit coupling, averaged over magnetic domains. The plasma frequency is Drude's, unscreened. All electrons are taken to have one mean free path λ, which isn't calculated. Correlations that make electrons heavier are left out.", "These are the figures of the magnetic order that is given, and can change much with that order.", "The remaining notes are on the crystal's structure and ground state.", "r²SCAN can give a metal moments that are too large, or that the real one lacks, and can choose the wrong order.", "r²SCAN's large moments on Mn made several metals' volumes over 5% too large in our tests."], "caution": "The crystal's structure or ground state is in some doubt; see the notes after the results.", "structure": {"cell": {"a": 6.956}, "sites": [["Nb", "4a", 0, 0, 0], ["Mn", "16e", 0.6236, 0.6236, 0.6236], ["Rh", "4c", 0.25, 0.25, 0.25]], "relaxed_in": "r²SCAN", "starting_structure": "a calculated one from the Alexandria database"}, "values": {"plasma_frequency_eV": 1.8, "rms_fermi_velocity_1e5_m_per_s": 1.75, "resistivity_times_mean_free_path_1e-16_ohm_m2": 30.4}, "ground_state": {"method": "r²SCAN", "program": "dft", "energy_above_hull_meV_per_atom": 194, "magnetic_order": "antiferromagnetic"}, "notes_on_the_results": {"notes": ["On their own k-mesh, these sums have 0.57 states per eV and atom at the Fermi level.", "The remaining notes are on the crystal's structure and ground state.", "In its magnetic order, a distortion strains the crystal by up to 1.6% and shifts atoms by up to 0.05 Å, which is averaged out in the structure that is given."]}, "run_times": {"this_property": ["r²SCAN single point with band energies, 5 runs (12 atoms, 490 k-points, spin-polarised): from 23 s (bands at 60 k-points) to 62 s (bands at 320 k-points) on 16 vCPUs (AMD EPYC), summing to 3.9 min.", "BoltzTraP2, band interpolation and Boltzmann transport, 3 runs (12 atoms): from 4 s (12 bands, 60 irreducible k-points) to 5 s (14 bands, 308 irreducible k-points) on 4 vCPUs (Intel Xeon), summing to 13 s.", "Together these used 63 vCPU-minutes."]}}